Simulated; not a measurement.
{"formula": "CaPt3P", "space_group": "P4mm", "property": "electric field gradients and quadrupole couplings", "method": {"name": "r²SCAN", "program": "dft", "known_error": "In our tests on 74 crystals, 83 quadrupole couplings of various elements lay typically 10% from the measured ones, and within 25% four times in five, though small ones can be far off."}, "notes": ["The gradients are for atoms at rest. Vzz is the tensor's principal value of largest size. A coupling is the size of eQVzz/h, for the isotope's tabulated quadrupole moment Q (Stone, IAEA, INDC(NDS)-0833, 2021). A site's number counts its element's sites in the structure's order.", "Spin–orbit coupling is left out, which can move the gradients at and beside Pt. In our tests it moved some heavy elements' by next to nothing, and Bi's in Bi₂Se₃ by over half."], "caution": "Some of these results are doubtful; see the notes after them.", "structure": {"cell": {"a": 4.013, "c": 5.423}, "sites": [["Ca", "1a", 0, 0, 0], ["Pt", "1b", 0.5, 0.5, 0.1406], ["Pt", "2c", 0.5, 0, 0.5049], ["P", "1b", 0.5, 0.5, 0.7335]], "relaxed_in": "r²SCAN", "starting_structure": "a calculated one, made by putting other elements into a structure from the Materials Project or the Crystallography Open Database and relaxing it with the learned potential PET-OMat"}, "values": {"sites": {"Ca": {"Vzz_1e21_V_per_m2": 1.39, "asymmetry": 0.0, "Vzz_axis": "along c", "isotope": "43Ca", "quadrupole_coupling_size_MHz": 1.37, "highest_NQR_line_MHz": 0.294}, "Pt1": {"Vzz_1e21_V_per_m2": null}, "Pt2": {"Vzz_1e21_V_per_m2": null}, "P": {"Vzz_1e21_V_per_m2": -2.29, "asymmetry": 0.0}}}, "ground_state": {"method": "r²SCAN", "program": "dft", "energy_above_hull_meV_per_atom": 0, "magnetic_order": "none"}, "notes_on_the_results": {"notes": ["In 10²¹ V/m², Vzz comes out as −20.1 (asymmetry 0.00) at Pt1 and +4.56 (asymmetry 0.10) at Pt2. That isn't given as a value, since it's what is left of large parts that cancel, on which our codes have disagreed.", "At P, a coarser mesh of k-points may change the gradient by up to a quarter, or by 0.04 × 10²¹ V/m² where it is small."]}, "run_times": {"this_property": ["r²SCAN single point with electric field gradients, 2 runs (5 atoms): 25 s (2,048 k-points) and 45 s (4,400 k-points) on 4 vCPUs (AMD EPYC)."]}}